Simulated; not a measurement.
{"material": "amorphous Hf₅₅La₃₆Ta₉ oxide", "nominal_atomic_percent": {"Hf": 19.2, "La": 12.57, "O": 65.1, "Ta": 3.14}, "how_its_cells_were_made": "The learned potential PET-MAD-S 1.6 cooled 6 melts of about 102 atoms (starting temperature 4100 to 4500 K) at 91 to 99 K/ps, with its pressure corrected to DFT's, to 45% of their starting temperature, and then to 300 K in a few ps. VASP, in r²SCAN+rVV10 without spin, then relaxed each glass's atoms and volume at 0 K. Springs kept the hot anions from pairing. So fast a quench leaves more disorder than a real glass has, and the composition may really crystallise or unmix.", "cells": 6, "density": {"method": "The volume that VASP's r²SCAN+rVV10 gave after the learned potential's quench.", "known_error": "It was 4% from the measured density (root mean square) in 45 oxide glasses and dense films.", "g_per_cm3": 8.1}, "thermal_conductivity": {"method": "Calculated by the harmonic theory of Allen and Feldman, in r²SCAN+rVV10 without spin, by our plane-wave PAW DFT code. That relaxed each cell's atoms again at its volume, to 0.003 eV/Å, and found its force constants by perturbation theory, at 500 eV and Γ. They were interpolated to 4×4×4 wavevectors, with the long-ranged forces of the Born charges. A mode's diffusivity sums its couplings to the others by the heat flux, and we gave that sum's delta function a Gaussian's standard deviation of 0.96 to 1 meV, which is four spacings of the lower half of the modes. The modes have Bose–Einstein statistics, and the structure is frozen at every temperature. Anharmonicity, the long free paths of sound waves, any electrons' heat and a film's interfaces are left out.", "known_error": "It usually reads low, and it failed its check on films. For about 55 bulk oxide glasses at room temperature, it gave a median 0.8 of the measured value, and 0.65 to 1.1 for eight in ten. About a quarter of those were measured as diffusivities, which we multiplied by our own heat capacities. For 19 oxide and nitride films the median was 0.8 too, but that range was 0.5 to 1.6, and it predicted the changes between one laboratory's films no better than assuming none. In–Zn and In–Ga–Zn oxides read 0.45 to 0.75, and no oxide of Hf or Zr could be checked. Other temperatures are nearly unchecked, and the cold values can be much lower still, as Si₃N₄'s was at 100 K.", "numerical_tests": "In tests on three to fourteen oxide cells each, other k-points, a higher cutoff or HSE06 moved the value at 300 K by under 2%. Twice the atoms moved Al₂O₃'s by 2%, and SiO₂'s by −1 ± 8%. VASP's force constants, with our own sum, agreed within 3% in two cells.", "cautions": ["Some of these results are doubtful; see the notes after them."], "at_300_k_w_per_m_k": 0.757, "its_standard_error_over_the_cells": 0.01, "by_cell_at_300_k_w_per_m_k": {"1": 0.748, "2": 0.813, "3": 0.758, "4": 0.754, "5": 0.703, "6": 0.768}, "thermal_diffusivity_at_300_k_mm2_per_s": 0.323, "by_temperature_w_per_m_k": {"100 K": 0.4, "150 K": 0.537, "200 K": 0.637, "250 K": 0.708, "300 K": 0.757, "400 K": 0.818, "500 K": 0.85, "600 K": 0.87}, "notes_on_the_results": {"cautions": ["In cells 1 and 3, some interpolated modes away from Γ are imaginary, and are left out."]}}, "minimum_thermal_conductivity": {"method": "Cahill and Pohl's formula, for comparison, with the speeds of sound from Voigt's averages of VASP's r²SCAN+rVV10 elastic constants. For those a learned potential proposed how the ions follow a strain.", "known_error": "For about 75 oxides and nitrides, the value at 300 K was a median 1.0 times the measured one, and 0.7 to 1.6 for eight in ten. Such cells' Young's moduli average about a fifth under the measured ones, so the speeds are probably a tenth low.", "longitudinal_and_transverse_speeds_km_per_s": [4.34, 2.23], "at_300_k_w_per_m_k": 0.78, "at_high_temperature_w_per_m_k": 0.85}, "thermodynamics": {"method": "Our harmonic sums over the same r²SCAN+rVV10 modes of our DFT code, at constant volume.", "known_error": "They weren't checked against measurements. They leave out anharmonicity, expansion, the glass transition and the configurational entropy.", "heat_capacity_j_per_g_k": {"100 K": 0.133, "150 K": 0.191, "200 K": 0.235, "250 K": 0.267, "300 K": 0.289, "400 K": 0.318, "500 K": 0.334, "600 K": 0.343}, "vibrational_entropy_at_300_k_j_per_k_and_mole_of_atoms": 22.6, "zero_point_energy_mev_per_atom": 61.7}, "vibrations": {"method": "Our sums over the same harmonic r²SCAN+rVV10 modes and Allen–Feldman diffusivities of our DFT code, with the cells pooled. A participation ratio is 1 where all atoms share a mode's energy equally.", "known_error": "They weren't checked against measurements. In four cells of various glasses, VASP's wavenumbers agreed within about 5 cm⁻¹ (root mean square). So small a cell describes the lowest band poorly, and overstates a localised mode's participation ratio.", "columns": ["per cent of the modes", "their mean diffusivity in mm²/s", "per cent of the conductivity at 300 K", "their mean participation ratio at Γ", "per cent of the infrared intensity at Γ, by the Born charges of every cell"], "by_wavenumber_per_cm": {"0 to 50": [2.9, 0.68, 7.6, 0.2, 0.3], "50 to 100": [10.1, 0.44, 17.3, 0.25, 1.3], "100 to 150": [11.3, 0.369, 15.9, 0.28, 2.8], "150 to 200": [9.7, 0.298, 10.7, 0.33, 4.6], "200 to 250": [8.3, 0.221, 6.6, 0.35, 8.0], "250 to 300": [7.4, 0.253, 6.3, 0.33, 15.6], "300 to 350": [7.0, 0.301, 6.8, 0.33, 16.6], "350 to 400": [6.9, 0.307, 6.4, 0.32, 12.8], "400 to 450": [6.8, 0.318, 6.1, 0.33, 11.4], "450 to 500": [6.6, 0.296, 5.1, 0.3, 6.6], "500 to 550": [6.2, 0.293, 4.3, 0.29, 7.0], "550 to 600": [5.1, 0.278, 3.1, 0.26, 5.1], "600 to 650": [3.6, 0.254, 1.8, 0.22, 3.5], "650 to 700": [2.7, 0.23, 1.1, 0.22, 1.8], "700 to 750": [3.0, 0.146, 0.7, 0.17, 1.2], "750 to 800": [1.5, 0.071, 0.2, 0.08, 0.9], "800 to 850": [0.9, 0.019, 0.0, 0.04, 0.5], "850 to 900": [0.1, 0.003, 0.0, 0.03, 0.0], "900 to 950": [0.1, 0.017, 0.0, 0.02, 0.1]}}, "dielectric_response": {"method": "Perturbation theory in r²SCAN+rVV10 by our DFT code, on a shifted 2×2×2 mesh, with the ions' part from the harmonic modes at Γ. One soft mode can dominate that part in a cell, so these are medians over every cell.", "known_error": "These weren't themselves checked against measurements. In 356 oxide cells both constants were a median 2% above those of a method in VASP, whose static constant erred by about 25% against measured oxides. That one was 1.6 to 1.8 times too high for five of nine films with much La or Zr, and only 0.4 to 0.6 of the four highest measured constants, those of Nb₂O₅, SrTa₂O₆, LaLuO₃ and a bismuth borate.", "electronic_dielectric_constant": 4.32, "static_dielectric_constant": 23.7, "mean_born_charges_e": {"Hf": 4.87, "La": 4.27, "O": -2.54, "Ta": 5.81}}, "run_times": ["r²SCAN+rVV10 relaxation, perturbation theory with a field and Allen–Feldman sums in our DFT code, 6 runs (100 to 103 atoms): 794 to 997 s each on 16 vCPUs (AMD EPYC)."]}